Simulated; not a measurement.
{"formula": "BaSr2Au6", "space_group": "P6/mmm", "property": "plasma frequency and Fermi velocity", "method": {"name": "r²SCAN", "program": "The DFT code and BoltzTraP2 26.3.1", "known_error": "In our tests on 28 metals, its plasma frequencies missed the measured ones by 13% in the median and were mostly too high, most of all in the magnets Fe and FeSn, at 1.7 and 2.6 times the measured."}, "notes": ["BoltzTraP2 interpolated the bands from 510 irreducible k-points. The sums over the Fermi surface are at 300 K, without spin–orbit coupling. The plasma frequency is Drude's, unscreened. All electrons are taken to have one mean free path λ, which isn't calculated. Correlations that make electrons heavier are left out."], "structure": {"cell": {"a": 8.265, "c": 4.037}, "sites": [["Ba", "1a", 0, 0, 0], ["Sr", "2c", "1/3", "2/3", 0], ["Au", "6k", 0.3353, 0, 0.5]], "relaxed_in": "r²SCAN", "starting_structure": "a calculated one from the Alexandria database"}, "values": {"plasma_frequency_eV": 4.71, "rms_fermi_velocity_1e5_m_per_s": 8.8, "resistivity_times_mean_free_path_1e-16_ohm_m2": 20.3, "lowest_plasma_frequency_eV": 3.41, "highest_plasma_frequency_eV": 5.24, "resistivity_times_mean_free_path_along_best_axis_1e-16_ohm_m2": 17.0, "resistivity_times_mean_free_path_along_worst_axis_1e-16_ohm_m2": 33.5}, "ground_state": {"method": "r²SCAN", "program": "dft", "energy_above_hull_meV_per_atom": 10, "magnetic_order": "none"}, "notes_on_the_results": {"notes": ["The plasma frequency is 5.24 eV in the ab plane and 3.41 along c, with a root mean square of 4.71. On their own k-mesh, these sums have 0.29 states per eV and atom at the Fermi level.", "The resistivity times λ is 17.0 × 10⁻¹⁶ Ω m² in the ab plane and 33.5 along c, with a harmonic mean of 20.3."]}, "run_times": {"this_property": ["r²SCAN single point with band energies (9 atoms, 250 k-points, bands at 49 k-points): 20 s on 4 vCPUs (AMD EPYC).", "r²SCAN single point with band energies, 6 runs (9 atoms, 250 k-points): from 12 s (bands at 192 k-points) to 18 s (bands at 320 k-points) on 16 vCPUs (AMD EPYC), summing to 94 s.", "BoltzTraP2, band interpolation and Boltzmann transport, 4 runs (9 atoms, 5 bands): from 9 s (49 irreducible k-points) to 16 s (192 irreducible k-points) on 4 vCPUs (AMD EPYC), summing to 48 s.", "Together these used 30 vCPU-minutes."]}}